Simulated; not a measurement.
{"formula": "AgAuTe4", "space_group": "P2/c", "property": "the electronic and static permittivities, Born charges and optical vibrations at Γ", "method": {"name": "the dielectric response, starting from the crystal as relaxed in B3LYP", "program": "our DFT code", "as_run": ["Our DFT code calculated the response to a field and the vibrations at Γ by perturbation theory in B3LYP, for the relaxed crystal. The force constants come from a coarser k-mesh than usual, and are corrected by the change that r²SCAN shows between the two."], "in_general": "Perturbation theory gives the electronic permittivity and, except in most magnets, the Born charges. Where it can't take the ground state's functional, another stands in. Harmonic vibrations give the ions' part. Against measurements, r²SCAN's electronic permittivity was typically 5% off (HSE06's 2%), at worst 31% high or 66% low, and the top frequency 3%. Across 120 crystals, r²SCAN's static permittivity was typically 4% off below 20, and 21% above. Our DFT code gives the electrons' response and force constants. A repeat uses VASP. Our own scripts take slopes where runs give only forces or Berry phases, impose symmetry and sum rules, find the modes, and apply Gonze and Lee's formulas.", "caveats": ["Those differ slightly, which adds to the error of any difference between the runs, and can by itself fail a check."]}, "notes": ["Our DFT code calculated the response to a field and the vibrations at Γ by perturbation theory in B3LYP, for the relaxed crystal. The force constants come from a coarser k-mesh than usual, and are corrected by the change that r²SCAN shows between the two."], "caution": "Some of these results are doubtful; see the notes after them.", "structure": {"cell": {"a": 9.222, "b": 5.047, "c": 10.322, "beta": 123.68}, "sites": [["Ag", "2e", 0, 0.04, 0.25], ["Au", "2b", 0.5, 0.5, 0], ["Te", "4g", 0.2103, 0.4419, 0.2069], ["Te", "4g", 0.3048, 0.1401, 0.0383]], "relaxed_in": "B3LYP", "starting_structure": "a measured one from the Crystallography Open Database"}, "values": {"electronic_permittivity": null, "static_permittivity": null, "refractive_index": null, "birefringence": null, "lowest_optical_vibration_at_Γ_in_cm⁻¹": null, "highest_vibration_at_Γ_without_the_longitudinal_shift_in_cm⁻¹": null, "highest_vibration_at_Γ_with_the_longitudinal_shift_in_cm⁻¹": null}, "notes_on_the_results": {"notes": ["This tool's values are printed only as calculated, and are too unsure to count as results. The response to a field didn't converge with the k-points of our usual mesh, and no finer one was run.", "Electronic permittivity ε∞, with the ions held: 8.44 along b, and from 12.30 to 15.86 in the plane of a and c, with a mean of 12.20. Well below the gap and above the vibrations, the mean gives a refractive index of 3.493, and the birefringence is 1.077.", "Born charges in e, as means over directions: Ag +1.53 (principal values +1.05, +1.40 and +2.13), Au +0.13 (principal values −0.59, +0.07 and +0.92), Te1 −0.28 (principal values −1.40, −0.75 and +1.30), Te2 −0.55 (principal values −1.03, −0.55 and −0.07).", "Static permittivity, with the ions free and the cell held: 11.0 along b, and from 15.2 to 18.5 in the plane of a and c, with a mean of 14.9. Of the 2.70 that the ions add to the mean, 0.98 comes from the vibration at 58 cm⁻¹ (kinetic energy 71% Te, 15% Ag and 15% Au), 0.48 from that at 42 cm⁻¹ (76% Ag and 15% Te) and 0.27 from that at 46 cm⁻¹ (35% Te, 35% Ag and 31% Au). The polar vibrations' mean frequency, weighted by what each adds and taken over inverse squares, is 57 cm⁻¹.", "Optical vibrations at Γ, without the longitudinal shift, run from 35 to 172 cm⁻¹, and number 33. The lowest one's kinetic energy is 83% Ag and 17% Te, and the highest one's 93% Te. With the field that a long polar wave brings, the highest frequency in any direction is 172 cm⁻¹."], "on_the_method": {"caveats": ["This tool's values are printed only as calculated, and are too unsure to count as results."]}}, "run_times": {"this_calculation": ["Our DFT code, B3LYP DFPT Γ-point phonons with their ground state (12 atoms, 12 k-points): 23 min on 16 vCPUs (AMD EPYC).", "Our DFT code, r²SCAN DFPT Γ-point phonons with their ground state, 2 runs (12 atoms): 16 s (12 k-points) and 1.8 min (96 k-points) on 16 vCPUs.", "Our DFT code, B3LYP single point (12 atoms, 24 k-points): 27 s on 16 vCPUs (AMD EPYC).", "Our DFT code, B3LYP DFPT permittivity and Born charges with their ground state (12 atoms, 24 k-points): 21 min on 32 vCPUs (Intel Xeon).", "Our DFT code, r²SCAN DFPT permittivity and Born charges with their ground state (12 atoms, 24 k-points): 2.1 min on 16 vCPUs (AMD EPYC).", "Our DFT code, r²SCAN DFPT permittivity and Born charges with their ground state (12 atoms, 96 k-points, 432-point k-mesh for the density and further k-points of its own for the field's response): 6.6 min on 16 vCPUs (AMD EPYC).", "Together these used 20 vCPU-hours."]}}